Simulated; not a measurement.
{"formula": "Bi2MnRuO8", "space_group": "Cmmm", "property": "plasma frequency and Fermi velocity", "method": {"name": "r²SCAN+U (U = 1.7 eV on Mn)", "program": "The DFT code and BoltzTraP2 26.3.1", "known_error": "In our tests on 28 metals, its plasma frequencies missed the measured ones by 13% in the median and were mostly too high, most of all in the magnets Fe and FeSn, at 1.7 and 2.6 times the measured."}, "notes": ["BoltzTraP2 interpolated the bands from 324 irreducible k-points. The sums over the Fermi surface are at 300 K, without spin–orbit coupling. The plasma frequency is Drude's, unscreened. All electrons are taken to have one mean free path λ, which isn't calculated. Correlations that make electrons heavier are left out.", "These figures depend on the U, and this method can leave a real Mott insulator metallic.", "These are the figures of the magnetic order that is given, and can change much with that order.", "The remaining notes are on the crystal's structure and ground state.", "The magnetic orders were compared without spin–orbit coupling, which is strong on Ru, and can change which is lowest.", "r²SCAN+U can choose the wrong magnetic order, or give one to a crystal that really has none."], "caution": "The crystal's structure or ground state is in some doubt; see the notes after the results.", "values": {"plasma_frequency_eV": 1.47, "rms_fermi_velocity_1e5_m_per_s": 2.56, "resistivity_times_mean_free_path_1e-16_ohm_m2": 67.1, "lowest_plasma_frequency_eV": 1.12, "highest_plasma_frequency_eV": 1.79, "resistivity_times_mean_free_path_along_best_axis_1e-16_ohm_m2": 47.3, "resistivity_times_mean_free_path_along_worst_axis_1e-16_ohm_m2": 87.7}, "structure": {"cell": {"a": 6.654, "b": 6.71, "c": 6.709}, "sites": [["Bi", "4k", 0, 0, 0.2491], ["Mn", "2b", 0.5, 0, 0], ["Ru", "2c", 0.5, 0, 0.5], ["O", "4g", 0.2081, 0, 0], ["O", "4h", 0.2103, 0, 0.5], ["O", "8n", 0, 0.3193, 0.2618]], "relaxed_in": "r²SCAN+U (U = 1.7 eV on Mn)", "starting_structure": "a calculated one from the Alexandria database"}, "ground_state": {"method": "r²SCAN+U", "program": "dft", "energy_above_hull_meV_per_atom": 141, "magnetic_order": "antiferromagnetic", "kind_of_order_is_decided_in_this_method": false}, "notes_on_the_results": {"notes": ["The plasma frequency is 1.79 eV along a, 1.42 along b and 1.12 along c, with a root mean square of 1.47. On their own k-mesh, these sums have 0.16 states per eV and atom at the Fermi level.", "The resistivity times λ is 47.3 × 10⁻¹⁶ Ω m² along a, 82.3 along c and 87.7 along b, with a harmonic mean of 67.1.", "The remaining notes are on the crystal's structure and ground state.", "The crystal comes out as a metal with its U, which suits insulators: a U favours moments, and an order of charges or orbitals that would open a gap can be missed."]}, "run_times": {"this_property": ["r²SCAN+U single point with band energies, 5 runs (24 atoms, 288 k-points, spin-polarised): from 33 s (bands at 54 k-points) to 77 s (bands at 320 k-points) on 16 vCPUs (AMD EPYC), summing to 4.9 min.", "BoltzTraP2, band interpolation and Boltzmann transport, 3 runs (24 atoms, 8 bands): from 2 s (54 irreducible k-points) to 2 s (324 irreducible k-points) on 4 vCPUs (Intel Xeon), summing to 6 s.", "Together these used 79 vCPU-minutes."]}}